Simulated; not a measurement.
{"formula": "Mn5Ga3", "space_group": "Cmmm", "property": "magnetic moments under pressure", "method": {"name": "r²SCAN, from cells of slightly less and more volume with the shape and atoms relaxed, at 0 K", "program": "dft", "known_error": "In our tests of r²SCAN on three strongly magnetic metals, the net moment's fall with pressure was within 12% of the measured one in two of them, but three times too small in YFe₂, and in 29 crystals whose d ln m/d ln V was 1 or more, another meta-GGA found no magnetic order in half, and typically differed by a factor of two in the rest."}, "notes": ["r²SCAN can give V, Cr or Mn moments that are too large, or that the real metal lacks, and may then make it far too soft. In one test, on ten metals in which a third or more of the atoms were of those elements and had at least 1 μB, three bulk moduli were 24 to 43% below the measured ones, and the rest within 18%.", "The remaining notes are on the crystal's structure and ground state.", "A non-collinear magnetic order, of which none was calculated, may be lower.", "r²SCAN can give a metal moments that are too large, or that the real one lacks, and can choose the wrong order.", "r²SCAN's large moments on Mn made several metals' volumes over 5% too large in our tests."], "caution": "The crystal's structure or ground state is in some doubt; see the notes after the results.", "values": {"log_moment_slope_with_log_volume": 0.97, "hydrostatic_bulk_modulus_GPa": 78.4}, "structure": {"cell": {"a": 7.321, "b": 7.878, "c": 3.927}, "sites": [["Mn", "2a", 0, 0, 0], ["Mn", "4e", 0.25, 0.25, 0], ["Mn", "4h", 0.2567, 0, 0.5], ["Ga", "2b", 0.5, 0, 0], ["Ga", "4j", 0, 0.2375, 0.5]], "relaxed_in": "r²SCAN", "starting_structure": "a calculated one from the Alexandria database"}, "ground_state": {"method": "r²SCAN", "program": "dft", "energy_above_hull_meV_per_atom": 25, "magnetic_order": "antiferromagnetic"}, "notes_on_the_results": {"notes": ["With 2% less and more volume (steps of 0.02 in ln V), and the shape and atoms relaxed, in the same magnetic order, the pressure changes by +1.69 and −1.45 GPa, which is a bulk modulus of 78.4 GPa. Each 1% of volume changes a by 0.43%, b by 0.27% and c by 0.30%.", "The integral of the spin density's size, which is 2.33 μB per atom, changes by −1.89% when squeezed and by +1.97% when stretched, so d ln m/d ln V is 0.97.", "The remaining notes are on the crystal's structure and ground state.", "In its magnetic order, a distortion shifts atoms by up to 0.09 Å, which is averaged out in the structure that is given."]}, "run_times": {"this_property": ["r²SCAN relaxation in a fixed cell, 8 runs (16 atoms, 400 k-points, spin-polarised): from 50 s (2 steps) to 3.3 min (4 steps) on 16 vCPUs, summing to 12 min."]}}